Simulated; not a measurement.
{"formula": "BaZnOSe", "space_group": "P6_3mc", "property": "spin–orbit splittings at the band edges", "method": {"name": "r²SCAN with spin–orbit coupling", "program": "dft", "known_error": "In our tests on 11 semiconductors with no atom heavier than tellurium, r²SCAN's split-off energies were typically 5% under the measured ones (in Carrier and Wei, arXiv:cond-mat/0403409), while its gaps are usually too narrow, and its spin splittings have had only one test against measurement (Sakano et al., arXiv:1205.3005)."}, "notes": ["The bands, and so the gap, were made self-consistent with spin–orbit coupling, with no atom moved.", "The remaining notes are on the crystal's structure and ground state.", "The gap in r²SCAN is typically 20 to 30% too narrow, by our tests."], "values": {"r²SCAN_gap_without_the_coupling_eV": 2.52, "r²SCAN_gap_with_the_coupling_eV": 2.41, "valence_top_at": "Γ", "conduction_bottom_at": "Γ", "valence_spin_splitting_meV": 0, "valence_spin_splitting_coefficient_α_eV_Å": "under 0.05", "conduction_spin_splitting_meV": 0, "conduction_spin_splitting_coefficient_α_eV_Å": 0.16}, "structure": {"cell": {"a": 4.165, "c": 12.258}, "sites": [["Ba", "2b", "1/3", "2/3", 0], ["Zn", "2a", 0, 0, 0.2201], ["O", "2a", 0, 0, 0.0662], ["Se", "2b", "1/3", "2/3", 0.2908]], "relaxed_in": "r²SCAN", "starting_structure": "a calculated one, made by putting other elements into a structure from the Materials Project or the Crystallography Open Database and relaxing it with the learned potential PET-OMat"}, "ground_state": {"method": "r²SCAN", "program": "dft", "energy_above_hull_meV_per_atom": 38, "magnetic_order": "none"}, "notes_on_the_results": {"notes": ["Without the coupling, the valence edge at Γ has three levels within 115 meV. With it, the second pair of levels there lies 88 meV lower than the first, and the third 178 meV lower. The closest fit to one threefold level has a split-off energy of 106 meV, with the reverse of the coupling's sign in p orbitals. That doesn't count as a value, since without the coupling another level lies only 67 meV beyond them, and may be among those pairs.", "Without the coupling, the conduction edge isn't a threefold level that lies clear of the other bands, so it gets no split-off energy.", "Spins at the valence edge: the band's two branches lie within 1 meV of each other. Near Γ they have no splitting that is linear in k, or one with a coefficient under 0.05 eV Å.", "Spins at the conduction edge: the band's two branches lie within 1 meV of each other. Near Γ they part by 2αk, with a linear coefficient α of 0.16 eV Å across [0 0 1] and next to nothing along it. The spins circle round the point at right angles to k, in Rashba's pattern. Their component along any one axis makes up at most 50% of their squared length, with each direction of k weighted by its splitting squared. Rashba's pattern makes up 100% of the spins' squared length, with the same weights."]}, "run_times": {"this_property": ["r²SCAN+SOC single point with band energies (8 atoms, 72 k-points, with a search for the band edges over many further k-points): 15 s on 16 vCPUs (AMD EPYC)."]}}